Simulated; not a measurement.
{"formula": "CaFe2Si2", "space_group": "I4/mmm", "property": "core-level shift in X-ray photoemission", "of": {"line": "Fe 2p", "reference": "LaFePO, in space group 129"}, "method": {"name": "r²SCAN without spin–orbit coupling, with a core electron lifted to the Fermi level on one atom in a supercell of 60 atoms, and the valence electrons relaxed (ΔSCF). Our own script subtracts the reference crystal's result", "program": "VASP 6.6.1", "known_error": "Our only tests on magnets were ten lines of Fe, Co, Ni, NiO, Co₃Sn₂S₂, CuBi₂O₄ and VN (to which r²SCAN gives moments), of which divalent Cu's lay 1.5 eV below the measured one, and the others from 0.7 below to 0.4 above, while in ionic oxides without moments most lines were about 1 eV too high."}, "notes": ["A positive shift is a higher binding energy than the reference's. The initial-state part is from the level's depth in the ground state, and the screening part is positive where the hole is screened less well than in the reference. Satellites, vibrations and surfaces are left out.", "The level's depth is from the crystal's own cell, and the screening part from two runs of the supercell with the same settings, with the hole and without. There the hole's atom is a species of its own, and the others may have softer PAW files.", "The reference was calculated at its structure as relaxed in r²SCAN.", "The remaining notes are on the crystal's structure and ground state.", "r²SCAN puts the magnetic metals Cr, Fe and Co too low in energy beside many of their compounds, so one that has been made can seem unstable, most of all where that element is among its competing phases.", "r²SCAN can give a metal moments that are too large, or that the real one lacks, and can choose the wrong order."], "caution": "Some of these results are doubtful; see the notes after them.", "values": {"binding_energy_from_the_fermi_level_eV": 707.13, "binding_energy_shift_eV": 0.33, "initial_state_part_eV": 0.5, "screening_part_eV": -0.18, "counted_from": "the Fermi level", "reference_counted_from": "the Fermi level"}, "structure": {"cell": {"a": 3.896, "c": 10.415}, "sites": [["Ca", "2a", 0, 0, 0], ["Fe", "4d", 0, 0.5, 0.25], ["Si", "4e", 0, 0, 0.3796]], "relaxed_in": "r²SCAN", "starting_structure": "a calculated one from the Materials Project"}, "ground_state": {"method": "r²SCAN", "program": "our DFT code", "energy_above_hull_meV_per_atom": 33, "magnetic_order": "antiferromagnetic"}, "notes_on_the_results": {"notes": ["The spins were started in the crystal's antiferromagnetic order. The reference, LaFePO, is calculated with no moments allowed, so any shift includes what the moments themselves do. The calculated moment on Fe, if it is real, would split the line into a multiplet. That is left out, since the level is averaged over both spins, so a spectrum's tallest peak may lie elsewhere. The hole changes its atom's valence moment from 2.4 to 0.9 μB. A real line then has satellites, and this is the energy of its best screened part.", "The remaining notes are on the crystal's structure and ground state.", "In its magnetic order, a distortion strains the crystal by up to 1.4% and shifts atoms by up to 0.08 Å, which is averaged out in the structure that is given."]}, "run_times": {"this_property": ["VASP, r²SCAN ground state with its core levels, 2 runs: 13 min (10 atoms, 675 k-points, spin-polarised) and 13 min (8 atoms, 648 k-points) on 16 vCPUs.", "VASP, r²SCAN ΔSCF core-level binding energy from a ground state and a core-hole run, 2 runs: 51 min (64 atoms, 3×3×3 k-mesh) and 52 min (60 atoms, 30 k-points, spin-polarised) on 16 vCPUs.", "Together these used 34 vCPU-hours.", "Its runs, timed or not, include those on its reference."]}}